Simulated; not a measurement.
{"step": "Si–H + H₂O → Si–OH + H₂", "site": "a dangling bond on Si, backed by three Si", "place": "0.8 Å into the Si₀.₇₅Ge₀.₂₅ from interface 2, strained Si₀.₇₅Ge₀.₂₅(001) under SiO₂", "stack": "SiO₂ on strained Si₀.₇₅Ge₀.₂₅(001)", "series": ["a molecule that takes the H off one passivated site (at H110, a dangling bond on Si, backed by three Si) in a stack of SiO₂ on strained Si₀.₇₅Ge₀.₂₅(001), by the molecule", "water at one passivated site (at H110, a dangling bond on Si, backed by three Si) in a stack of SiO₂ on strained Si₀.₇₅Ge₀.₂₅(001), by the passivant", "the step X–H + H₂O → X–OH + H₂ (X is the site's own atom), at the dangling bonds in a stack of SiO₂ on strained Si₀.₇₅Ge₀.₂₅(001)", "X–H + H₂O → X–OH + H₂ (X is the site's own atom), at the dangling bond that H110 leaves in a stack of SiO₂ on Si(001) (model 3), and in stacks of the same bonding, by the channel's share of Ge"], "model": "The clean cell has 208 atoms and is 10.9 × 10.9 Å in the plane. It repeats 18 Å of Si₀.₇₅Ge₀.₂₅ and 12 Å of amorphous SiO₂, with no vacuum. In the plane the Si₀.₇₅Ge₀.₂₅ has r²SCAN's lattice constant of Si (a = 5.444 Å). The alloy is ordered, but its atoms that bond to the film's anions are all Si, and so are those that bear H. Its band edges are those of a 16-atom cell of another order, which in r²SCAN lay within 0.06 eV (about 10% of the gap) of the mean of six random 64-atom ones. The film is one small, fully bonded network of about 2.2 g/cm³, which stands in for the glass. The channel's atoms with one, two and three bonds to O number 2, 5 and 2 at interface 1, and 2, 5 and 0 at interface 2. The cell has the bonds of a model of SiO₂ on Si(001). That is one of 48 networks that were annealed by switching bonds under a model of springs, with six H atoms on chosen sorts of site. The learned potential PET-MAD relaxed the lowest, and r²SCAN chose among eight for a low energy, a clean gap, a small field in the channel and a usual density. The cell was aged until 47 anneals and pushes with PET-MAD proposed nothing that r²SCAN put 0.01 eV lower. r²SCAN then relaxed its atoms and its period. A real interface has many local structures, and this is only one. The disorder of so small a cell leaves a built-in field of about 0.5 V/nm in the film, in HSE06, which shifts its levels with depth. The alloy's order has two planes of pure Si and two of half Ge in turn, which a trend with depth will follow. The three planes beside interface 2 have no Ge.", "method": "Plane-wave PAW DFT in our DFT code, with waves that fade out about a cutoff of 510 eV and end at 561, the one k-point (¼, ¼, ¼) and 0.01 eV of Gaussian smearing. A model of springs sketched routes for this step, with its possible partners and the sides from which they meet. A learned potential followed those, and proposed 3 routes. The meta-GGA r²SCAN took a single point at each one's top, and relaxed the ends of each, with all atoms free in a fixed lattice. It ran a climbing-image nudged elastic band of five inner images on 3 of them, and the one with about the lowest top is given, with a preference for the named bonds and for low ends. The screened hybrid HSE06 then relaxed that route's ends and band again. The values in the double range-separated hybrid HISS are single points on HSE06's structures. The values in r²SCAN+rVV10 and the GGA RPBE are single points on r²SCAN's structures. The periodic images of each stage's fitted dipole are removed by this study's own model of layered dielectrics. Every functional's start, top and end were solved with a search for lower electronic states. This is one step at one site of one model, and another mechanism can be lower. The energies have no vibrations, tunnelling or temperature.", "known_errors": "Against 10 measured activation energies of H₂'s reaction with dangling bonds and of the H's loss, with zero-point terms, HSE06 was 0.35 eV off on average (16% of their size). That missed our marks, but beat predicting no change between like cases. The others' mean misses were: HISS 0.36 eV (17%), r²SCAN 0.39 eV (18%). At the Si and Ge of a channel, its barriers counted from H₂ in the gas were on average 0.33 eV too low (21%), and its energies to free an H atom 0.48 eV too high (18%). Some of the measured barriers count from H₂ dissolved in the oxide, which could move that first error by 0.1 eV (6%) either way. Those are all in Si, SiGe, SiC or SiO₂, and no other material's, passivant's or step's energy was checked. In 162 cases drawn at random, a wider search from another seed found a top over 0.1 eV lower in r²SCAN for 11, by up to 1.05 eV (65% of its barrier). In 124 cases, VASP's r²SCAN barrier on the same structures differed by 0.01 eV on average (0.9%).", "conventions": "The reaction energy is the end's less the start's. Each is this route's own local minimum, with the reactants or the products side by side, and their lowest form can lie well under it. Atoms keep their numbers in the clean stack, but for added ones and the site's own H, which follow those, and z runs across the layers. Each near atom is given in one periodic image, so a bond may cross the cell's edge. An IAO charge is an atom's charge in our DFT code's intrinsic atomic orbitals.", "bonds_in_HSE06": {"broken": ["Si7–H209", "O210–H212"], "formed": ["Si7–O210", "H209–H212"]}, "barrier_eV": {"HSE06": 1.26, "HISS": 1.45, "r²SCAN": 1.22, "r²SCAN+rVV10": 1.21, "RPBE": 1.12}, "reverse_barrier_eV": {"HSE06": 1.41, "HISS": 1.57, "r²SCAN": 1.42, "r²SCAN+rVV10": 1.41, "RPBE": 1.35}, "reaction_energy_eV": {"HSE06": -0.15, "HISS": -0.12, "r²SCAN": -0.19, "r²SCAN+rVV10": -0.19, "RPBE": -0.23}, "eV over the neutral passivated site alone and H₂O in the gas": {"start": {"HSE06": 0.47, "HISS": 0.38, "r²SCAN": 0.24, "r²SCAN+rVV10": 0.03, "RPBE": 0.94}, "top": {"HSE06": 1.74, "HISS": 1.83, "r²SCAN": 1.46, "r²SCAN+rVV10": 1.25, "RPBE": 2.07}, "end": {"HSE06": 0.32, "HISS": 0.26, "r²SCAN": 0.04, "r²SCAN+rVV10": -0.16, "RPBE": 0.72}}, "agreement_of_the_functionals": {"spread_of_the_barrier": "0.33 eV, or 26% of HSE06's barrier", "all_give_the_reaction_energy_one_sign": true}, "paths": {"HSE06": {"distance_along_it_angstrom": [0.0, 1.7, 3.59, 5.19, 6.86, 7.83, 8.81], "uncorrected_energy_eV": [0.0, 0.07, 0.38, 0.6, 1.26, -0.01, -0.15], "lengths_angstrom": {"Si7–H209": [1.48, 1.47, 1.46, 1.48, 1.8, 2.37, 2.5], "Si7–O210": [4.31, 3.47, 2.83, 2.32, 1.81, 1.66, 1.66], "H209–H212": [3.23, 2.58, 2.22, 1.97, 1.13, 0.75, 0.75], "O210–H212": [0.96, 0.95, 0.96, 0.96, 1.14, 2.08, 2.37]}}, "r²SCAN": {"distance_along_it_angstrom": [0.0, 1.69, 3.43, 5.24, 6.99, 8.58, 8.87], "uncorrected_energy_eV": [0.0, 0.09, 0.37, 0.61, 1.22, -0.19, -0.19], "lengths_angstrom": {"Si7–H209": [1.48, 1.47, 1.46, 1.48, 1.77, 2.49, 2.5], "Si7–O210": [4.33, 3.46, 2.91, 2.36, 1.83, 1.66, 1.66], "H209–H212": [3.32, 2.53, 2.12, 2.0, 1.14, 0.74, 0.74], "O210–H212": [0.96, 0.96, 0.96, 0.96, 1.14, 2.39, 2.42]}}}, "hydrogen's_vibrations_in_r²SCAN": {"moving_atoms_with_all_others_held": ["H209", "H212"], "harmonic_modes_per_cm": {"start": [283, 568, 662, 1146, 2181, 3735], "top": ["1182i", 583, 1001, 1228, 1557, 1868], "end": [256, 318, 469, 629, 766, 4337]}, "zero_point_energy_to_add_eV": {"barrier": {"H": -0.145, "D": -0.103}, "reverse_barrier": {"H": -0.033, "D": -0.024}, "reaction_energy": {"H": -0.112, "D": -0.079}}}, "rates": {"about": "Estimates as (kT/h) exp(−barrier/kT), with any zero-point term above, and with no entropy or tunnelling. They are for atoms that already lie as at that end, so the supply of a reactant isn't in them. A barrier under 0.15 eV has none, nor has a path with no top between its ends, or an end that is held or that lies over a dip. The isotope ratio is from the harmonic partition functions of the modes above. An error of 0.1 eV is a factor of 18 at 125 °C, and of 6 at 400 °C.", "forward at 125 °C": {"log10_per_second": {"HSE06": -1.2, "HISS": -3.6, "r²SCAN": -0.7, "r²SCAN+rVV10": -0.6, "RPBE": 0.6}, "spread_in_decades": 4.2, "rate_over_that_with_D_for_every_moving_H": 4.5}, "forward at 400 °C": {"log10_per_second": {"HSE06": 4.8, "HISS": 3.4, "r²SCAN": 5.1, "r²SCAN+rVV10": 5.2, "RPBE": 5.8}, "spread_in_decades": 2.4, "rate_over_that_with_D_for_every_moving_H": 2.7}, "reverse at 125 °C": {"log10_per_second": {"HSE06": -4.5, "HISS": -6.5, "r²SCAN": -4.6, "r²SCAN+rVV10": -4.5, "RPBE": -3.8}, "spread_in_decades": 2.7, "rate_over_that_with_D_for_every_moving_H": 2.3}, "reverse at 400 °C": {"log10_per_second": {"HSE06": 2.8, "HISS": 1.6, "r²SCAN": 2.8, "r²SCAN+rVV10": 2.8, "RPBE": 3.3}, "spread_in_decades": 1.7, "rate_over_that_with_D_for_every_moving_H": 2.1}}, "electrons_in_HSE06": {"gap of Si₀.₇₅Ge₀.₂₅, eV": 0.91, "start": {"iao_charges": {"H209": -0.07, "O210": -0.79, "H211": 0.38, "H212": 0.38, "Si7": 0.09}, "localised orbitals over the valence edge of Si₀.₇₅Ge₀.₂₅": [{"eV": -3.25, "spin": "both", "filling": 1.0, "largest_shares": {"O210": 0.29}}, {"eV": -3.22, "spin": "both", "filling": 1.0, "largest_shares": {"O210": 0.24}}]}, "top": {"iao_charges": {"H209": -0.26, "O210": -0.7, "H211": 0.41, "H212": 0.32, "Si7": 0.43}}, "end": {"iao_charges": {"H209": -0.03, "O210": -0.82, "H211": 0.4, "H212": 0.06, "Si7": 0.56}}}, "ends_in_HSE06": {"start": [{"atom": "H209", "bonds_angstrom": {"Si7": 1.483}}, {"atom": "O210", "bonds_angstrom": {"H212": 0.959, "H211": 0.96}, "bond_angles_degrees": [103.4]}, {"atom": "H211", "bonds_angstrom": {"O210": 0.96}}, {"atom": "H212", "bonds_angstrom": {"O210": 0.959}}, {"atom": "Si7", "bonds_angstrom": {"H209": 1.483, "Si15": 2.363, "Si16": 2.374, "Si8": 2.428}, "bond_angles_degrees": [104.2, 108.1, 108.2, 108.3, 112.6, 115.2]}], "end": [{"atom": "H209", "bonds_angstrom": {"H212": 0.747}}, {"atom": "O210", "bonds_angstrom": {"H211": 0.961, "Si7": 1.656}, "bond_angles_degrees": [116.0]}, {"atom": "H211", "bonds_angstrom": {"O210": 0.961}}, {"atom": "H212", "bonds_angstrom": {"H209": 0.747}}, {"atom": "Si7", "bonds_angstrom": {"O210": 1.656, "Si15": 2.335, "Si16": 2.401, "Si8": 2.43}, "bond_angles_degrees": [101.7, 106.9, 108.6, 109.0, 110.4, 119.8]}]}, "near_atoms_in_HSE06_angstrom": {"start": {"H212": [1.55, 0.41, -1.68], "H209": [-0.92, -0.05, 0.36], "O210": [1.04, 1.13, -2.05], "H211": [0.58, 1.49, -1.3], "Si7": [-0.65, 0.18, 1.8], "O146": [1.56, -1.44, -1.29], "O186": [-1.06, -1.99, -1.21], "O185": [1.28, 2.44, 0.26], "Si8": [1.04, 1.91, 1.82], "Si116": [0.3, -2.19, -2.04], "Si128": [-2.65, -1.93, -0.93], "Si139": [2.83, -1.93, -0.41], "Si16": [0.19, -1.7, 2.98], "O175": [-2.89, -2.02, 0.67], "O170": [-1.74, 2.75, -1.61], "O159": [-1.02, 0.95, -3.62], "O156": [2.26, -2.99, 0.65], "O167": [-3.3, -0.55, -1.48], "O160": [3.6, -0.7, 0.3], "O194": [0.09, -1.51, -3.49], "Si15": [-2.55, 0.99, 2.95], "Si6": [1.3, -3.47, 1.87], "Si129": [2.37, 3.44, -0.43], "Si140": [-1.91, 2.19, -3.15], "Si11": [2.87, 0.97, 3.0], "Si118": [-0.12, -0.15, -4.37], "O199": [3.38, 2.65, -1.41], "Si120": [-2.49, 3.7, -0.53], "Si3": [4.43, -0.14, 1.62], "O176": [1.3, 0.44, -4.79], "O195": [3.54, 1.32, -3.76]}, "top, those over 0.1 Å from the start": {"H212": [0.0, 0.0, 0.0], "H209": [0.78, -0.35, 0.74], "O210": [-1.08, 0.36, 0.08], "H211": [-1.25, 1.23, -0.32], "Si7": [-0.53, 0.24, 1.81], "O146": [1.59, -1.41, -1.47], "O159": [-0.74, 0.96, -3.36], "O156": [2.18, -2.88, 0.59], "O194": [0.04, -1.59, -3.55], "Si140": [-1.8, 2.16, -3.08], "O199": [3.26, 2.51, -1.47]}, "end, those over 0.1 Å from the start": {"H212": [1.18, -0.27, 0.29], "H209": [1.5, -0.33, 0.96], "O210": [-1.14, 0.21, 0.23], "H211": [-0.81, 0.92, -0.31], "Si7": [-0.76, 0.28, 1.84], "O146": [1.64, -1.44, -1.47], "O186": [-0.99, -2.09, -1.23], "O185": [1.19, 2.38, 0.24], "O159": [-0.74, 0.95, -3.35], "O156": [2.2, -2.89, 0.6], "O160": [3.73, -0.74, 0.21], "O194": [0.07, -1.59, -3.54], "Si15": [-2.62, 1.04, 3.03], "Si129": [2.32, 3.34, -0.43], "Si140": [-1.81, 2.15, -3.09], "O199": [3.25, 2.46, -1.42]}}, "other_routes_in_r²SCAN": ["Its top lies 0.13 eV over the given one's.", "Its top lies 0.15 eV over the given one's."], "run_times": ["r²SCAN relaxation in our DFT code (208 atoms): 37 s on 16 vCPUs (AMD EPYC).", "r²SCAN single point with a search for lower states in our DFT code, 4 runs (208 to 211 atoms): 88 to 321 s each on 16 vCPUs (AMD EPYC, Intel Xeon).", "sketches of the reaction's routes from a model of springs: 5 s on 2 vCPUs (AMD EPYC).", "searches for saddles and their ends with a learned potential, and not DFT (211 atoms): 28 s on one shared H100.", "r²SCAN single point in our DFT code, 3 runs (211 atoms): 38 to 70 s each on 16 vCPUs (AMD EPYC 9755, Intel Xeon).", "r²SCAN relaxation of a reaction's end in our DFT code, 6 runs (211 atoms): 92 to 387 s each on 16 vCPUs (AMD EPYC 9755, Intel Xeon).", "r²SCAN elastic band in our DFT code, 3 runs (211 atoms): 1,531 to 1,781 s each on 16 vCPUs (Intel Xeon).", "HSE06 relaxation in our DFT code (208 atoms): 221 s on 16 vCPUs (AMD EPYC).", "HSE06 single point with a search for lower states in our DFT code, 4 runs (208 to 211 atoms): 30 to 34 s each on one H100.", "HSE06 relaxation of a reaction's end in our DFT code, 2 runs (211 atoms): 284 to 827 s each on 16 vCPUs (AMD EPYC 9R45, Intel Xeon).", "HSE06 elastic band in our DFT code (211 atoms): 2,383 s on 32 vCPUs (AMD EPYC).", "HISS single point with a search for lower states in our DFT code, 3 runs (211 atoms): 45 s each on one H100.", "HISS single point with a search for lower states in our DFT code (208 atoms): 58 s on one H200.", "RPBE single point with a search for lower states in our DFT code, 4 runs (208 to 211 atoms): 51 to 105 s each on 16 vCPUs (AMD EPYC, Intel Xeon, Intel Xeon 6975P-C).", "r²SCAN+rVV10 single point with a search for lower states in our DFT code, 4 runs (208 to 211 atoms): 75 to 251 s each on 16 vCPUs (AMD EPYC, AMD EPYC 9755, Intel Xeon).", "r²SCAN displacements of hydrogen in our DFT code, 3 runs (211 atoms): 250 to 569 s each on 16 vCPUs (AMD EPYC, AMD EPYC 9755, Intel Xeon)."]}